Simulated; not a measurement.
{"formula": "Y5Ir2O12", "space_group": "C2/m", "property": "phonon spectrum", "method": {"name": "harmonic phonons by finite displacements in r²SCAN", "program": "The DFT code for the forces and phonopy 4.13 for the interpolation, with our own scripts for the force constants and sums", "known_error": "In our tests of r²SCAN on magnetic insulators, mostly with a U, the highest optical frequency at Γ, without any longitudinal shift, was typically 1% from the measured one and at worst 35% (17 crystals), and the entropy, which lacks the spins' part, up to 22% too low (4)."}, "notes": ["The force constants are from frozen waves at 8 distinct wavevectors, on a superlattice that is at least 11 Å across.", "Its magnetic state has less symmetry than its space group, as has any distortion that comes with it, which can split modes, and where it makes two kinds of one named point, the softer is listed.", "The sums over the modes are given whether or not the crystal survives to each temperature, and leave out anharmonicity, thermal expansion and the spins' part.", "An instability between the calculated wavevectors could be missed, as could a weak one to a uniform strain.", "The Debye temperature is that of a Debye spectrum with the same mean frequency, and can lie far from the usual one, which rests on the sound waves.", "Wavevectors q are in the reciprocal axes of the conventional cell.", "The values leave out spin–orbit coupling.", "The remaining notes are on the crystal's structure and ground state.", "The magnetic orders were compared without spin–orbit coupling, which is strong on Ir, and can change which is lowest.", "r²SCAN can choose the wrong magnetic order, or give one to a crystal that really has none."], "caution": "Some of these results are doubtful; see the notes after them.", "structure": {"cell": {"a": 12.3, "b": 5.955, "c": 7.185, "beta": 107.09}, "sites": [["Y", "2a", 0, 0, 0], ["Y", "4i", 0.3008, 0, 0.1388], ["Y", "4i", 0.3073, 0, 0.6694], ["Ir", "4h", 0, 0.2477, 0.5], ["O", "4i", 0.0001, 0, 0.32], ["O", "4i", 0.4999, 0, 0.6863], ["O", "8j", 0.152, 0.2492, 0.0735], ["O", "8j", 0.1656, 0.2655, 0.5844]], "relaxed_in": "r²SCAN", "starting_structure": "a calculated one from the Alexandria database"}, "values": {"has_imaginary_modes": false, "highest_frequency_cm-1": 717, "optical_frequencies_at_gamma_cm-1": [91, 97, 108, 127, 140, 146, 150, 170, 170, 171, 172, 185, 193, 208, 227, 231, 251, 258, 263, 280, 281, 286, 289, 302, 303, 320, 321, 322, 339, 345, 347, 354, 380, 394, 398, 421, 431, 432, 446, 453, 486, 495, 502, 519, 521, 538, 540, 556, 560, 610, 614, 616, 640, 717], "frequencies_at_zone_boundary_cm-1": {"q = (1/2, 1/2, 0)": [41, 95, 97, 99, 100, 107, 114, 134, 147, 152, 165, 170, 176, 178, 188, 193, 195, 207, 229, 237, 243, 249, 254, 294, 307, 315, 328, 328, 342, 349, 352, 362, 366, 373, 382, 386, 390, 394, 403, 414, 432, 448, 461, 463, 498, 502, 513, 521, 529, 551, 563, 587, 590, 625, 640, 668, 675], "q = (1/2, 1/2, 1/2)": [43, 95, 101, 115, 124, 126, 135, 138, 148, 149, 158, 162, 174, 182, 190, 200, 207, 208, 216, 218, 228, 249, 259, 301, 307, 316, 319, 327, 335, 336, 346, 362, 366, 377, 378, 389, 394, 400, 406, 427, 443, 445, 449, 452, 503, 504, 506, 515, 542, 559, 589, 595, 605, 613, 628, 658, 660], "q = (0, 0, 1/2)": [55, 62, 66, 91, 108, 118, 130, 131, 147, 149, 165, 170, 170, 183, 191, 200, 209, 214, 228, 231, 244, 250, 274, 283, 288, 297, 301, 303, 311, 315, 325, 338, 347, 363, 368, 394, 398, 404, 405, 422, 433, 443, 459, 473, 504, 519, 520, 525, 530, 533, 560, 588, 607, 613, 615, 656, 691], "q = (1, 0, 0)": [62, 69, 85, 96, 109, 116, 133, 135, 154, 154, 161, 162, 169, 173, 179, 185, 203, 231, 239, 239, 241, 265, 267, 274, 297, 298, 303, 311, 319, 322, 324, 336, 357, 363, 363, 385, 392, 411, 416, 438, 441, 449, 463, 492, 498, 513, 521, 523, 550, 558, 558, 565, 568, 607, 628, 652, 709], "q = (1, 0, 1/2)": [63, 82, 103, 106, 116, 122, 127, 137, 152, 156, 157, 167, 169, 176, 182, 192, 199, 216, 218, 222, 244, 255, 264, 287, 293, 297, 301, 306, 308, 318, 336, 345, 351, 369, 372, 389, 389, 412, 415, 434, 441, 447, 472, 483, 498, 504, 520, 540, 548, 550, 558, 570, 588, 625, 629, 630, 700]}, "dispersion_cm-1": {"(ζ, 0, 0)": {"ζ = 0": [0, 0, 0, 91, 97, 108, 127, 140, 146, 150, 170, 171, 171, 172, 185, 193, 208, 227, 231, 251, 258, 263, 280, 281, 286, 289, 302, 303, 320, 321, 322, 339, 345, 347, 354, 380, 394, 398, 421, 431, 432, 446, 453, 486, 495, 502, 519, 521, 538, 540, 556, 560, 610, 614, 616, 640, 717], "ζ = 1/2*": [40, 44, 84, 91, 95, 122, 123, 130, 147, 156, 166, 168, 169, 173, 177, 197, 203, 225, 235, 241, 247, 267, 276, 277, 292, 299, 301, 313, 316, 322, 323, 345, 346, 355, 357, 390, 395, 401, 419, 424, 437, 448, 458, 489, 498, 513, 516, 523, 527, 554, 560, 562, 593, 610, 624, 647, 712], "ζ = 1": [62, 69, 85, 96, 109, 116, 133, 135, 154, 154, 161, 162, 169, 173, 179, 185, 203, 231, 239, 239, 241, 265, 267, 274, 297, 298, 303, 311, 319, 322, 324, 336, 357, 363, 363, 385, 392, 411, 416, 438, 441, 449, 463, 492, 498, 513, 521, 523, 550, 558, 558, 565, 568, 607, 628, 652, 709]}, "(0, ζ, 0)": {"ζ = 0": [0, 0, 0, 91, 97, 108, 127, 140, 146, 150, 170, 171, 171, 172, 185, 193, 208, 227, 231, 251, 258, 263, 280, 281, 286, 289, 302, 303, 320, 321, 322, 339, 345, 347, 354, 380, 394, 398, 421, 431, 432, 446, 453, 486, 495, 502, 519, 521, 538, 540, 556, 560, 610, 614, 616, 640, 717], "ζ = 1/2*": [47, 87, 90, 101, 109, 111, 119, 133, 148, 150, 164, 167, 169, 178, 184, 194, 205, 210, 227, 235, 246, 247, 256, 299, 307, 314, 326, 333, 338, 349, 356, 362, 363, 372, 378, 384, 394, 396, 404, 412, 434, 451, 453, 464, 498, 501, 516, 524, 528, 554, 560, 588, 590, 625, 644, 662, 678], "ζ = 1": [62, 69, 85, 96, 109, 116, 133, 135, 154, 154, 161, 162, 169, 173, 179, 185, 203, 231, 239, 239, 241, 265, 267, 274, 297, 298, 303, 311, 319, 322, 324, 336, 357, 363, 363, 385, 392, 411, 416, 438, 441, 449, 463, 492, 498, 513, 521, 523, 550, 558, 558, 565, 568, 607, 628, 652, 709]}, "(0, 0, ζ)": {"ζ = 0": [0, 0, 0, 91, 97, 108, 127, 140, 146, 150, 170, 171, 171, 172, 185, 193, 208, 227, 231, 251, 258, 263, 280, 281, 286, 289, 302, 303, 320, 321, 322, 339, 345, 347, 354, 380, 394, 398, 421, 431, 432, 446, 453, 486, 495, 502, 519, 521, 538, 540, 556, 560, 610, 614, 616, 640, 717], "ζ = 1/4*": [31, 38, 70, 83, 103, 111, 127, 134, 147, 147, 165, 167, 178, 185, 188, 193, 204, 225, 226, 247, 248, 254, 277, 282, 289, 291, 302, 305, 314, 319, 328, 343, 347, 348, 366, 382, 395, 398, 421, 423, 433, 445, 456, 475, 502, 514, 520, 521, 531, 537, 560, 572, 611, 614, 616, 645, 706], "ζ = 1/2": [55, 62, 66, 91, 108, 118, 130, 131, 147, 149, 165, 170, 170, 183, 191, 200, 209, 214, 228, 231, 244, 250, 274, 283, 288, 297, 301, 303, 311, 315, 325, 338, 347, 363, 368, 394, 398, 404, 405, 422, 433, 443, 459, 473, 504, 519, 520, 525, 530, 533, 560, 588, 607, 613, 615, 656, 691]}}, "density_of_states": {"bin_width_cm-1": 40, "percent_of_modes": [0, 3, 7, 9, 9, 7, 6, 7, 10, 8, 6, 5, 6, 5, 4, 5, 2, 1]}, "mean_frequency_cm-1": 334, "mean_frequency_by_element_cm-1": {"Y": 182, "Ir": 191, "O": 422}, "debye_temperature_of_the_mean_frequency_K": 642, "widest_gap_cm-1": 0, "zero_point_energy_meV_per_atom": 62.2, "vibrational_free_energy_meV_per_atom": {"50 K": 62, "100 K": 61, "200 K": 52, "298 K": 35, "600 K": -54, "1000 K": -227}, "vibrational_entropy_J_per_K_mol_atoms": {"50 K": 1.2, "100 K": 4.7, "200 K": 12.8, "298 K": 19.9, "600 K": 35.2, "1000 K": 47.4}, "isochoric_heat_capacity_J_per_K_mol_atoms": {"50 K": 2.7, "100 K": 7.9, "200 K": 15.8, "298 K": 19.7, "600 K": 23.4, "1000 K": 24.4}, "isochoric_specific_heat_at_298_K_J_per_g_K": 0.366, "mean_on_site_force_constant_N_per_m": {"Y": 201, "Ir": 647, "O": 185}, "rms_displacement_along_one_axis_at_298_K_Å": null, "rms_displacement_along_one_axis_at_0_K_Å": null, "rms_displacement_by_axis_at_298_K_Å": null}, "ground_state": {"method": "r²SCAN", "program": "dft", "energy_above_hull_meV_per_atom": 9, "magnetic_order": "antiferromagnetic"}, "notes_on_the_results": {"notes": ["With so small a gap the electrons are smeared by 0.15 eV, as a metal's are, which can put some of them across it.", "The band gap in r²SCAN is too small for Born charges, so the LO–TO splitting is left out near Γ, and the top of each band of modes may be too low. So may the highest frequency, and any gap between the bands may be too wide or not be real.", "No mode is imaginary at the wavevectors that were calculated. Between them the interpolation dips to 15i cm⁻¹ in a few modes, which is probably its own error. Calculated directly at q = (1/8, 1/8, 0), where it gave 8i, the lowest mode is 21 cm⁻¹.", "The zone's boundary is listed only where a wave doubles the cell. The softest mode there has 88% of its kinetic energy on Ir, and moves the atoms mostly along c. Ir moves furthest.", "The spectrum has no gap wider than 6 cm⁻¹.", "The displacements are unsettled and may be far off, and the sums at 50 to 200 K are less sure than the rest, since they rest on the longest waves, which the interpolation makes too soft.", "The forces are those of its calculated antiferromagnetic order at 0 K.", "The dispersion's lines are in the reciprocal axes of the conventional cell, and run from Γ up to the wave that doubles the primitive cell. A point with * is interpolated, which is least sure for the lowest branches, and can make a real mode imaginary. The moments make some equivalent directions unlike. Each line is only one of those, and its indices don't say which. Here the interpolation may well make the lowest modes too soft. Without the LO–TO splitting, its longitudinal modes may be too low at ζ = 0, and any interpolated point is less sure.", "The remaining notes are on the crystal's structure and ground state.", "The ground state's band edges weren't searched for again with spin–orbit coupling, so its gap with that may be too wide.", "Without a U, the gap in r²SCAN of a compound with moments on an open d shell can be several times too narrow."]}, "run_times": {"this_property": ["r²SCAN single point, 272 runs (spin-polarised): from 96 s (38 atoms, 96 k-points) to 13 min (76 atoms, 48 k-points) on 16 vCPUs, summing to 18 h.", "r²SCAN single point, 29 runs (304 atoms, 18 k-points, spin-polarised): 20 to 60 min each on 32 vCPUs (Intel Xeon), summing to 17 h.", "phonopy, phonon spectrum and thermal properties from given force constants (19 atoms): 3 s on 4 vCPUs (AMD EPYC).", "phonopy, phonon density of states from given force constants (19 atoms): 2 s on 4 vCPUs (Intel Xeon).", "phonopy, phonon dispersion from given force constants (19 atoms): 1 s on 4 vCPUs (Intel Xeon).", "Together these used 844 vCPU-hours."]}}